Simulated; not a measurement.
{"material": "amorphous Si₇₈Y₂₂ oxynitride with 78% N", "family": "silicate glasses and oxynitrides", "design": {"base": "Si", "second": "Y", "second_percent": 22, "third": null, "third_percent": 0, "fourth": null, "fourth_percent": 0, "nitrogen": 78}, "nominal_atomic_percent": {"N": 44.95, "O": 12.68, "Si": 33.05, "Y": 9.32}, "method": "One cell of this glass, which learned potentials quenched from the melt and DFT then relaxed. One cell's values scatter about the glass's. Springs kept the hot anions from pairing. So fast a quench leaves more disorder than a real glass has, and the composition may really crystallise or unmix. VASP then calculated the cells in r²SCAN+rVV10 at one k-point, without spin. A cell counts as relaxed if no force is over 0.15 eV/Å. A learned potential proposes how the ions follow a strain or a field, and directions in which it slides are pinned. That can leave one cell's modulus a fifth too high. The moduli are Voigt's averages, an upper bound. Neighbours are counted within 1.32 times the cation's usual distance to its three nearest anions, and their means are over the cations. The mean bond length averages each kind of bond's median. The formation energy is from the elements' crystals and molecules, whose runs had their own cutoff and k-meshes, with no correction. The electrons' responses are plain r²SCAN's. The spectrum is of independent electrons on a finer mesh, with the empty bands raised by HSE06's shift. Tauc's line is fitted where α is 30,000 to 200,000 per cm, and no gap is given where it ends well below the cells' lowest transitions. The index is at 633 nm, from ε∞ in a finite field, with that spectrum's dispersion.", "check_against_measurements": {"summary": "Against measurements on dense films and bulk glasses of oxides and oxynitrides, this method's mean error, and its root-mean-square error in a change, were: density 1% low and 5% (45 cases); Young's modulus 18% low and 21% (29 cases); index 1% high and 3% (34 cases); dielectric constant κ 3% low and 37% (76 cases); Tauc gap 13% low and 23% (31 cases, and 1 with no value). Over amorphous materials of all sorts, they were 1% high and 2% for 50 bond lengths, and 1% high and 13% for 53 coordination numbers. No formation energy or thermal conductivity was compared.", "properties": {"density": {"bar": "met", "least_change_taken_as_resolved": "12%"}, "Young's modulus": {"bar": "missed, with an error in a change of 21% (23% among films), against a bar of 11% and 64% for predicting no change", "least_change_taken_as_resolved": "26%"}, "refractive index": {"bar": "missed, with an error in a change of 4.1% among films, against a bar of 3.5% and 19% for predicting no change", "least_change_taken_as_resolved": "7%"}, "dielectric constant κ": {"bar": "missed, with an error in a change of 37% (45% among films), against a bar of 15% and 90% for predicting no change", "least_change_taken_as_resolved": "45%"}, "Tauc gap": {"bar": "missed, with an error in a change of 23%, against a bar of 9% and 39% for predicting no change", "least_change_taken_as_resolved": "26%"}, "mean bond length": {"bar": "missed, with an error in a change of 2.7% among films, against a bar of 2% and 22% for predicting no change", "least_change_taken_as_resolved": "4%"}, "mean coordination number": {"bar": "missed, with an error in a change of 13% (15% among films), against a bar of 10% and 69% for predicting no change", "least_change_taken_as_resolved": "17%"}}}, "atoms_in_the_cell": {"N": 43, "O": 13, "Si": 32, "Y": 9}, "density_g_per_cm3": 3.486, "youngs_modulus_gpa": 181.229, "mean_coordination": 4.488, "mean_bond_length_angstrom": 1.928, "formation_energy_ev_per_atom": -1.689, "bulk_modulus_gpa": 125.869, "shear_modulus_gpa": 71.915, "failures": [], "structure_from_the_learned_potential": {"cubic_cell_side_angstrom": 10.62, "positions_angstrom": {"N": [[3.711, 1.441, 3.299], [7.123, 7.318, 6.028], [4.817, 5.682, 1.928], [0.06, 7.625, 4.28], [1.792, 2.514, 4.918], [2.764, 4.578, 6.631], [2.96, 8.386, 4.356], [9.767, 4.992, 10.208], [5.25, 0.308, 10.095], [9.757, 6.306, 2.06], [10.369, 0.538, 1.481], [8.548, 10.414, 3.467], [8.666, 5.599, 4.585], [2.283, 3.554, 1.84], [4.66, 2.938, 5.425], [1.256, 2.993, 8.632], [7.481, 4.419, 1.434], [5.657, 5.095, 7.289], [0.833, 5.731, 7.969], [7.108, 10.045, 7.234], [3.232, 4.814, 4.023], [3.354, 5.169, 9.08], [4.657, 8.735, 6.758], [5.202, 8.044, 10.579], [1.885, 8.559, 6.903], [5.126, 2.792, 8.835], [3.006, 0.253, 5.861], [5.81, 5.397, 10.031], [6.419, 9.765, 1.874], [3.254, 1.697, 0.32], [10.058, 8.549, 0.789], [0.992, 10.492, 3.905], [7.913, 7.136, 0.236], [0.494, 4.67, 3.841], [1.269, 6.874, 10.486], [5.881, 5.274, 4.608], [7.806, 1.453, 1.19], [9.79, 2.043, 3.994], [8.697, 10.075, 9.746], [5.299, 3.01, 1.137], [8.472, 5.252, 7.373], [6.727, 7.472, 8.399], [6.572, 1.93, 3.288]], "O": [[1.364, 8.668, 2.07], [7.339, 3.418, 5.775], [8.796, 1.409, 7.546], [6.836, 7.223, 3.25], [9.686, 2.008, 10.025], [3.619, 9.667, 0.92], [3.126, 0.096, 8.682], [1.493, 10.325, 10.385], [5.797, 0.622, 5.28], [9.993, 3.606, 6.017], [9.763, 7.524, 8.918], [9.865, 9.712, 7.273], [1.832, 6.28, 2.217]], "Si": [[3.217, 9.129, 5.846], [8.744, 5.568, 0.816], [10.098, 0.589, 3.245], [4.912, 1.965, 10.263], [5.802, 4.116, 5.883], [9.008, 8.362, 10.1], [7.081, 6.179, 7.375], [0.573, 7.16, 1.365], [8.641, 4.517, 5.889], [0.225, 3.156, 4.625], [10.104, 6.073, 3.74], [8.566, 10.453, 7.995], [2.342, 0.925, 4.439], [1.404, 8.693, 3.838], [5.135, 1.691, 4.274], [7.239, 0.438, 2.503], [1.927, 4.8, 2.911], [4.928, 4.485, 8.785], [4.648, 5.479, 3.526], [3.543, 2.435, 1.857], [3.211, 0.067, 10.316], [5.295, 9.593, 0.62], [9.057, 0.817, 0.25], [0.154, 6.199, 9.438], [5.823, 4.759, 0.976], [3.051, 3.663, 5.328], [6.327, 8.537, 7.016], [6.385, 7.07, 9.993], [7.002, 2.79, 1.817], [0.602, 9.756, 0.993], [7.142, 6.468, 4.579], [2.002, 4.42, 8.126]], "Y": [[9.677, 3.467, 8.392], [8.255, 8.394, 2.389], [3.264, 6.709, 7.24], [7.985, 1.124, 5.391], [4.947, 0.555, 7.456], [1.334, 0.055, 7.49], [10.497, 7.586, 6.708], [1.088, 2.57, 0.146], [3.452, 6.637, 0.353]]}}, "structure_relaxed_by_dft": {"cubic_cell_side_angstrom": 10.612, "positions_angstrom": {"N": [[3.707, 1.444, 3.294], [7.107, 7.312, 6.015], [4.809, 5.683, 1.926], [0.049, 7.631, 4.269], [1.786, 2.515, 4.925], [2.768, 4.594, 6.627], [2.947, 8.386, 4.357], [9.762, 4.978, 10.205], [5.262, 0.313, 10.105], [9.752, 6.301, 2.058], [10.355, 0.542, 1.474], [8.551, 10.407, 3.472], [8.648, 5.585, 4.564], [2.267, 3.551, 1.828], [4.653, 2.92, 5.439], [1.272, 2.956, 8.605], [7.48, 4.423, 1.45], [5.65, 5.096, 7.294], [0.817, 5.697, 7.966], [7.103, 10.04, 7.224], [3.23, 4.792, 4.012], [3.346, 5.143, 9.096], [4.65, 8.718, 6.757], [5.194, 8.043, 10.56], [1.882, 8.547, 6.904], [5.137, 2.79, 8.831], [3.007, 0.253, 5.862], [5.824, 5.391, 10.024], [6.431, 9.745, 1.873], [3.257, 1.703, 0.313], [10.06, 8.541, 0.776], [0.989, 10.491, 3.902], [7.909, 7.124, 0.238], [0.493, 4.672, 3.838], [1.268, 6.866, 10.473], [5.869, 5.262, 4.611], [7.8, 1.455, 1.191], [9.779, 2.053, 3.979], [8.694, 10.069, 9.733], [5.296, 3.019, 1.148], [8.466, 5.247, 7.359], [6.734, 7.471, 8.393], [6.569, 1.926, 3.29]], "O": [[1.354, 8.666, 2.072], [7.329, 3.413, 5.771], [8.797, 1.411, 7.534], [6.811, 7.217, 3.24], [9.671, 2.011, 10.006], [3.619, 9.666, 0.935], [3.144, 0.085, 8.673], [1.497, 10.328, 10.372], [5.795, 0.602, 5.266], [9.987, 3.607, 6.007], [9.754, 7.513, 8.912], [9.863, 9.713, 7.261], [1.835, 6.279, 2.215]], "Si": [[3.217, 9.126, 5.845], [8.742, 5.562, 0.816], [10.094, 0.594, 3.241], [4.92, 1.967, 10.264], [5.785, 4.108, 5.889], [8.993, 8.356, 10.095], [7.083, 6.176, 7.369], [0.574, 7.157, 1.364], [8.632, 4.513, 5.878], [0.224, 3.162, 4.617], [10.095, 6.072, 3.74], [8.559, 10.447, 7.988], [2.338, 0.927, 4.442], [1.396, 8.698, 3.834], [5.129, 1.684, 4.27], [7.241, 0.432, 2.504], [1.923, 4.794, 2.906], [4.928, 4.484, 8.789], [4.641, 5.472, 3.523], [3.537, 2.438, 1.854], [3.22, 0.07, 10.312], [5.296, 9.582, 0.626], [9.043, 0.821, 0.241], [0.15, 6.183, 9.431], [5.823, 4.765, 0.982], [3.044, 3.665, 5.334], [6.32, 8.531, 7.01], [6.386, 7.069, 9.987], [7.002, 2.79, 1.828], [0.597, 9.756, 0.983], [7.125, 6.457, 4.568], [2.006, 4.406, 8.121]], "Y": [[9.681, 3.455, 8.369], [8.261, 8.376, 2.408], [3.272, 6.726, 7.257], [7.976, 1.127, 5.385], [4.945, 0.588, 7.442], [1.334, 0.07, 7.516], [10.488, 7.597, 6.71], [1.079, 2.574, 0.135], [3.441, 6.631, 0.348]]}}, "run_times": ["melt and quench on the learned potential PET-MAD-S 1.6 (with VASP's single points, to correct its pressure), 6 runs (97 to 99 atoms): 2,909 to 5,270 s each on 4 vCPUs (AMD EPYC, Intel Xeon).", "r²SCAN+rVV10 relaxation in VASP, 6 runs (97 to 99 atoms): 177 to 574 s each on 16 vCPUs (AMD EPYC, Intel Xeon).", "r²SCAN response to a field in VASP, 4 runs (97 to 99 atoms): 1,291 to 1,931 s each on 16 vCPUs (AMD EPYC).", "r²SCAN+rVV10 force constants in VASP, 4 runs (97 to 99 atoms): 329 to 759 s each on 16 vCPUs (AMD EPYC, Intel Xeon).", "r²SCAN+rVV10 elastic constants in VASP, 6 runs (97 to 99 atoms): 440 to 1,134 s each on 16 vCPUs (AMD EPYC, Intel Xeon).", "HSE06 levels in VASP, 4 runs (97 to 99 atoms): 159 to 210 s each on 16 vCPUs (AMD EPYC, Intel Xeon).", "r²SCAN optical spectrum in VASP, 4 runs (97 to 99 atoms): 398 to 796 s each on 16 vCPUs (AMD EPYC)."]}